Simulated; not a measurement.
{"formula": "BaNiIrZn", "space_group": "R3m", "property": "electric field gradients and quadrupole couplings", "method": {"name": "r²SCAN", "program": "our DFT code", "known_error": "These runs use's own PAW data, which differ from the ground state's."}, "notes": ["The gradients are for atoms at rest. Vzz is the tensor's principal value of largest size. A coupling is the size of eQVzz/h, for the isotope's tabulated quadrupole moment Q (Stone, IAEA, INDC(NDS)-0833, 2021).", "Spin–orbit coupling is left out, which can move the gradients at and beside Ir. In our tests it moved some heavy elements' by next to nothing, and Bi's in Bi₂Se₃ by over half."], "caution": "Some of these results are doubtful; see the notes after them.", "structure": {"cell": {"a": 4.278, "c": 16.535}, "sites": [["Ba", "3a", 0, 0, 0], ["Ni", "3a", 0, 0, 0.1846], ["Ir", "3a", 0, 0, 0.5048], ["Zn", "3a", 0, 0, 0.8133]], "relaxed_in": "r²SCAN", "starting_structure": "a calculated one from the Alexandria database"}, "values": {"sites": {"Ba": {"Vzz_1e21_V_per_m2": -18.7, "asymmetry": 0.0, "isotope": "137Ba", "quadrupole_coupling_size_MHz": 107, "highest_NQR_line_MHz": 53.4}, "Ni": {"Vzz_1e21_V_per_m2": -5.56, "asymmetry": 0.0, "isotope": "61Ni", "quadrupole_coupling_size_MHz": 21.8, "highest_NQR_line_MHz": 10.9}, "Ir": {"Vzz_1e21_V_per_m2": 12.6, "asymmetry": 0.0, "Vzz_axis": "along c", "isotope": "191Ir", "quadrupole_coupling_size_MHz": 249, "highest_NQR_line_MHz": 124}, "Zn": {"Vzz_1e21_V_per_m2": 11.3, "asymmetry": 0.0, "isotope": "67Zn", "quadrupole_coupling_size_MHz": 33.2, "highest_NQR_line_MHz": 9.97}}}, "ground_state": {"method": "r²SCAN", "program": "our DFT code", "energy_above_hull_meV_per_atom": 49, "magnetic_order": "none"}, "notes_on_the_results": {"notes": ["By Löwdin's projections in our DFT code, Ir's d orbitals hold 8.36 electrons, and dxy + dx²−y² − (dxz + dyz)/2 − dz² is −0.31, with z along the axis of Vzz. These counts move charge from anions to cations, so they compare only between sites with like neighbours, and to about 0.03 electron. A positive imbalance makes Vzz more positive, but uneven p orbitals, which aren't counted, often outweigh it.", "The gradient at Ir is less sure than the known error says.", "The gradient at Ni is less sure than the known error says. In our repeats of gradients over 0.3 × 10²¹ V/m² that passed our other checks, our DFT code's and VASP's sizes differed by over a quarter at 17 of 48 sites of Ni, against 4% of the sites of most other elements.", "At Ba, Ni and Zn, a coarser mesh of k-points may change the gradient by up to a quarter, or by 0.04 × 10²¹ V/m² where it is small."]}, "run_times": {"this_property": ["Our DFT code, r²SCAN single point with electric field gradients (4 atoms, 12,544 k-points): 3.8 min on 4 vCPUs (Intel Xeon).", "Our DFT code, r²SCAN single point with electric field gradients on a coarser k-mesh as a check (4 atoms, 5,324 k-points): 96 s on 4 vCPUs (Intel Xeon).", "Our DFT code, r²SCAN single point (4 atoms, 2,560 k-points): 47 s on 4 vCPUs (AMD EPYC).", "Together these used 25 vCPU-minutes."]}}